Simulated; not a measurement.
{"material": "amorphous SiO₂/largely crystalline HfO₂ with an oxide layer of 75% B and 25% Sm", "family": "dipole layers between amorphous silica and largely crystalline hafnia", "design": {"dopant": "Sm", "codopant": "B", "share": 75}, "added_cations_1e14_per_cm2": {"B": 5.44, "Sm": 1.81}, "method": "Learned potentials made this structure. NEP89 quenched the two films, and PET-MAD relaxed them, and then, with every mass set to 25 u, melted the middle of the stack at 5000 K, held it at 3200 K for 4.5 ps, cooled it to 1400 K in 9 ps and then to 100 K, and relaxed it. r²SCAN in our DFT code at 500 eV (PAW, Γ point, dipole correction) then relaxed it for up to 12 steps, towards 0.12 eV/Å. Atoms tagged 0 stayed where the potentials put them, and those tagged 2 moved as one body. The undoped stacks' and crystalline oxides' values were calculated beforehand in our DFT code, with the same PAW files. A threshold shift is the vacuum step of a blank, which is the same stack with a layer of HfO₂, less this stack's. The learned potential is poor for open 4f shells, so it melted Y in place of Sm, and only the DFT relaxation tells the two apart. There Sm is trivalent, with its 4f electrons held in the core, so their levels are left out of the gap.", "check_against_measurements": "This method missed its check: for six elements, differences between mean shifts were 0.32 V off, where 0.25 was allowed and predicting no change gives 0.44. That supports a large change's direction, and not its size. The other quantities are unchecked. No measured shift was compared for B. No measured shift was compared for Sm.", "limits": "There is no silicon channel, gate metal or fixed charge, and the layer was put at the interface by hand. The potentials have no explicit long-range electrostatics. PET-MAD's energies favour large dipoles more than r²SCAN's do, so it probably exaggerates differences between layers. The slab's free faces can set its gap. The melt's height is fixed by an assumed volume for each oxide, which the added thickness mostly repeats.", "note": "This is one small glass. Its step scatters from glass to glass by 0.6 to 1.2 V, depending on the layer, so only the mean of many is a prediction. A state's shares are as our DFT code divides it among the atoms, and another division would give other shares.", "caution": "Some of these results are doubtful; see the notes after them.", "zero_of_the_shifts": "The blank only adds HfO₂ to HfO₂, which should shift nothing, yet its vacuum step lies 0.26 ± 0.05 V from that of the stack with no layer, for an unknown cause. So the zero of these shifts is unsure by about that much, and those from the blank were mostly more negative than the measured ones. This layer's mean shift is negative from the blank and positive from the stack with no layer, so the calculation doesn't show which way it moves a threshold.", "threshold_shift_of_all_cells_V": {"mean": -0.208, "standard_error": 0.078, "cells": 127, "mean_from_the_stack_with_no_layer": 0.052}, "r2SCAN": {"vacuum_step_hafnia_less_silica_eV": -2.447, "slab_gap_eV": 3.319, "highest_filled_state_shares": {"O": 0.95, "Si": 0.03, "Hf": 0.0, "Sm": 0.02, "B": 0.0}, "lowest_empty_state_shares": {"O": 0.43, "Si": 0.0, "Hf": 0.49, "Sm": 0.03, "B": 0.05}, "threshold_shift_V": 0.825, "largest_force_left_eV_per_angstrom": 0.054, "dopants": {"B": {"effective_coordination_number": 2.98, "oxygen_bond_angstrom": 1.374, "share_of_its_oxygens_on_Si": 0.24, "share_of_its_oxygens_on_Hf": 0.71}, "Sm": {"effective_coordination_number": 4.76, "oxygen_bond_angstrom": 2.283, "share_of_its_oxygens_on_Si": 0.27, "share_of_its_oxygens_on_Hf": 0.73}}, "Si_O_Si_bridges": 43, "oxygens_on_one_Si": 10, "O_O_bonds": 0}, "structure_from_the_learned_potentials": {"cell_angstrom": [10.5, 10.5, 29.0], "elements": "O Si O Si O O O Si Si Si Si O O O O O O O Si O O O O O O O O Si Si O O O Si Si Si Si O O O O O Si O Si Si O O Si O O O Si Si Si O O Si O O O O O O O O O O Si Si O O Si O O O O Hf O Hf O Hf O O O O O O O Hf O O O O Hf O Hf Hf Hf Hf Hf O O O O O O O O Hf Hf O O O O O O O O Hf Hf O O Hf O Hf O O Hf O Hf O Hf O O Hf O Hf O Hf Hf O Hf O O Sm O O O B O O O B O Sm O O O B B B O B O", "tags": "11100011011101111000110011011101001011001111000111100000000100000100000112211211111112122112122122112222121111211122211212222222211211212212112211111111111111111111", "positions_angstrom": [[0.907, 5.989, 11.829], [6.331, 2.415, 11.678], [7.024, 2.241, 10.21], [8.991, 2.382, 6.47], [5.299, 9.043, 7.369], [9.316, 6.219, 5.384], [2.745, 4.128, 12.246], [10.357, 10.336, 10.506], [4.609, 7.704, 7.952], [1.874, 5.305, 12.931], [4.574, 10.472, 12.702], [1.451, 0.057, 10.32], [9.418, 9.768, 7.731], [0.619, 2.621, 11.579], [6.976, 5.469, 9.808], [4.137, 9.199, 11.746], [4.313, 5.201, 9.653], [3.86, 3.095, 8.257], [1.38, 1.75, 6.829], [6.755, 5.609, 5.376], [7.463, 2.261, 12.784], [4.804, 7.941, 9.546], [10.026, 8.776, 5.383], [5.055, 3.831, 6.117], [5.67, 3.912, 11.567], [9.17, 0.777, 9.829], [8.08, 2.36, 7.824], [5.205, 8.116, 11.109], [9.793, 5.98, 11.607], [9.273, 7.476, 11.98], [10.437, 7.407, 7.581], [9.983, 10.153, 12.085], [5.292, 5.45, 6.05], [2.692, 6.386, 6.401], [2.615, 0.891, 9.544], [8.342, 5.941, 9.01], [5.304, 6.566, 11.611], [9.575, 5.656, 10.009], [0.071, 2.704, 6.742], [8.96, 0.892, 5.765], [1.908, 4.13, 9.769], [2.025, 3.185, 11.099], [8.636, 5.795, 16.076], [9.499, 8.789, 12.877], [9.948, 10.167, 6.233], [8.339, 5.241, 7.569], [8.464, 3.611, 5.551], [7.774, 1.359, 9.104], [9.078, 4.909, 12.554], [3.507, 0.195, 17.345], [5.192, 1.254, 11.94], [4.161, 2.634, 6.735], [5.199, 0.071, 7.884], [8.218, 5.172, 5.95], [0.951, 0.298, 6.23], [2.693, 2.35, 6.063], [10.4, 7.28, 5.951], [2.547, 5.174, 7.494], [3.906, 0.121, 8.862], [10.279, 8.812, 9.936], [8.208, 7.57, 8.85], [5.4, 6.366, 7.417], [3.919, 6.022, 5.367], [6.625, 0.3, 8.591], [1.715, 1.569, 8.392], [3.05, 1.994, 10.647], [4.995, 1.237, 6.758], [9.597, 8.398, 8.581], [3.162, 4.442, 8.822], [3.12, 7.67, 7.295], [1.366, 6.71, 5.549], [5.604, 5.254, 10.659], [4.166, 5.18, 17.338], [1.832, 9.761, 23.629], [1.832, 6.263, 23.633], [0.425, 4.384, 17.527], [4.298, 4.378, 19.56], [1.83, 2.76, 23.63], [1.767, 7.795, 14.81], [0.121, 6.266, 19.87], [6.552, 9.837, 18.205], [3.47, 2.659, 18.414], [0.757, 0.946, 18.017], [5.077, 6.243, 19.853], [10.338, 8.369, 17.65], [4.237, 4.513, 21.62], [8.057, 9.191, 13.52], [9.486, 4.518, 21.619], [2.982, 8.012, 23.205], [5.546, 9.472, 19.904], [0.109, 9.925, 20.017], [9.49, 8.011, 21.62], [3.228, 0.302, 13.571], [2.979, 1.011, 23.202], [6.757, 1.014, 21.816], [4.371, 1.951, 16.827], [0.396, 9.761, 22.1], [5.647, 6.262, 22.104], [4.137, 8.066, 19.503], [10.249, 4.741, 15.627], [9.483, 1.017, 21.617], [1.512, 4.513, 21.815], [9.523, 9.765, 23.568], [9.521, 2.765, 23.57], [8.499, 2.942, 19.925], [9.524, 6.263, 23.575], [2.438, 7.286, 18.418], [1.167, 6.358, 16.023], [0.787, 8.144, 19.328], [9.853, 4.374, 19.41], [6.761, 4.514, 21.814], [9.011, 2.069, 17.602], [0.501, 2.714, 19.97], [6.134, 1.065, 17.258], [4.233, 1.012, 21.62], [7.084, 6.262, 23.633], [4.274, 9.764, 23.577], [5.817, 3.565, 17.03], [10.369, 1.219, 16.253], [8.228, 1.013, 23.201], [3.011, 8.834, 15.929], [4.274, 6.26, 23.573], [8.233, 8.012, 23.204], [1.516, 8.012, 21.814], [2.979, 4.51, 23.204], [7.08, 2.765, 23.631], [6.764, 8.011, 21.816], [5.643, 2.764, 22.103], [7.082, 9.761, 23.63], [9.635, 1.171, 19.443], [3.535, 2.118, 15.087], [5.644, 9.762, 22.105], [9.723, 2.866, 15.169], [7.697, 0.59, 19.219], [0.394, 2.763, 22.1], [2.579, 9.323, 19.726], [8.231, 4.513, 23.203], [1.508, 1.012, 21.813], [2.178, 5.509, 17.633], [0.396, 6.264, 22.104], [5.72, 2.949, 19.868], [7.207, 2.599, 18.44], [4.238, 8.018, 21.623], [4.27, 2.762, 23.572], [9.476, 2.868, 12.89], [6.422, 5.849, 16.882], [8.101, 4.711, 18.161], [9.388, 10.026, 16.236], [2.7, 1.158, 14.521], [6.63, 8.795, 11.627], [4.766, 8.72, 17.563], [2.682, 6.525, 13.652], [6.839, 9.274, 12.92], [1.433, 1.012, 14.99], [2.397, 0.976, 19.439], [7.984, 8.665, 17.586], [0.137, 8.47, 13.997], [2.414, 4.809, 19.428], [5.478, 4.906, 17.009], [7.765, 5.478, 17.04], [9.234, 9.0, 17.121], [5.8, 9.858, 13.625], [3.732, 9.399, 16.901], [0.929, 4.598, 14.055]]}, "structure_after_r2SCAN": {"cell_angstrom": [10.5, 10.5, 29.0], "elements": "O Si O Si O O O Si Si Si Si O O O O O O O Si O O O O O O O O Si Si O O O Si Si Si Si O O O O O Si O Si Si O O Si O O O Si Si Si O O Si O O O O O O O O O O Si Si O O Si O O O O Hf O Hf O Hf O O O O O O O Hf O O O O Hf O Hf Hf Hf Hf Hf O O O O O O O O Hf Hf O O O O O O O O Hf Hf O O Hf O Hf O O Hf O Hf O Hf O O Hf O Hf O Hf Hf O Hf O O Sm O O O B O O O B O Sm O O O B B B O B O", "tags": "11100011011101111000110011011101001011001111000111100000000100000100000112211211111112122112122122112222121111211122211212222222211211212212112211111111111111111111", "positions_angstrom": [[0.932, 5.98, 11.796], [6.306, 2.38, 11.677], [7.076, 2.208, 10.25], [8.991, 2.382, 6.47], [5.299, 9.043, 7.369], [9.316, 6.219, 5.384], [2.765, 4.114, 12.228], [10.372, 10.321, 10.504], [4.609, 7.704, 7.952], [1.913, 5.314, 12.887], [4.61, 10.408, 12.682], [1.465, 0.037, 10.317], [9.418, 9.768, 7.731], [0.645, 2.584, 11.544], [6.983, 5.445, 9.808], [4.162, 9.123, 11.759], [4.309, 5.205, 9.65], [3.86, 3.095, 8.257], [1.38, 1.75, 6.829], [6.755, 5.609, 5.376], [7.362, 2.257, 12.858], [4.832, 7.92, 9.548], [10.026, 8.776, 5.383], [5.055, 3.831, 6.117], [5.64, 3.867, 11.53], [9.18, 0.76, 9.833], [8.08, 2.36, 7.824], [5.238, 8.062, 11.106], [9.815, 5.957, 11.595], [9.305, 7.448, 11.996], [10.437, 7.407, 7.581], [10.004, 10.127, 12.092], [5.292, 5.45, 6.05], [2.692, 6.386, 6.401], [2.617, 0.884, 9.534], [8.342, 5.941, 9.01], [5.324, 6.519, 11.617], [9.579, 5.654, 10.003], [0.071, 2.704, 6.742], [8.96, 0.892, 5.765], [1.91, 4.124, 9.766], [2.043, 3.169, 11.08], [8.794, 5.809, 16.102], [9.544, 8.757, 12.89], [9.948, 10.167, 6.233], [8.339, 5.241, 7.569], [8.464, 3.611, 5.551], [7.786, 1.348, 9.098], [9.118, 4.878, 12.548], [3.664, 0.192, 17.281], [5.191, 1.185, 11.895], [4.161, 2.634, 6.735], [5.199, 0.071, 7.884], [8.218, 5.172, 5.95], [0.951, 0.298, 6.23], [2.693, 2.35, 6.063], [10.4, 7.28, 5.951], [2.547, 5.174, 7.494], [3.906, 0.121, 8.862], [10.284, 8.798, 9.939], [8.208, 7.57, 8.85], [5.4, 6.366, 7.417], [3.919, 6.022, 5.367], [6.625, 0.3, 8.591], [1.715, 1.569, 8.392], [3.067, 1.981, 10.638], [4.995, 1.237, 6.758], [9.597, 8.398, 8.581], [3.162, 4.442, 8.822], [3.12, 7.67, 7.295], [1.366, 6.71, 5.549], [5.607, 5.221, 10.642], [4.316, 5.196, 17.321], [1.97, 9.744, 23.647], [1.971, 6.246, 23.652], [0.573, 4.375, 17.561], [4.485, 4.38, 19.556], [1.968, 2.744, 23.648], [1.868, 7.797, 14.787], [0.284, 6.234, 19.901], [6.716, 9.812, 18.225], [3.685, 2.669, 18.331], [0.869, 0.914, 18.014], [5.243, 6.237, 19.884], [10.485, 8.32, 17.68], [4.375, 4.496, 21.638], [8.095, 9.148, 13.535], [9.624, 4.502, 21.637], [3.121, 7.995, 23.223], [5.705, 9.454, 19.928], [0.265, 9.904, 20.039], [9.628, 7.994, 21.638], [3.276, 0.219, 13.578], [3.117, 0.994, 23.22], [6.896, 0.997, 21.835], [4.556, 1.935, 16.756], [0.535, 9.744, 22.118], [5.786, 6.246, 22.122], [4.295, 8.055, 19.512], [10.389, 4.738, 15.656], [9.621, 1.001, 21.635], [1.65, 4.496, 21.833], [9.661, 9.748, 23.586], [9.659, 2.749, 23.588], [8.642, 2.916, 19.94], [9.663, 6.246, 23.594], [2.585, 7.227, 18.491], [1.35, 6.341, 16.03], [0.943, 8.123, 19.356], [9.994, 4.355, 19.418], [6.9, 4.497, 21.832], [9.134, 2.038, 17.634], [0.642, 2.691, 19.988], [6.294, 1.038, 17.28], [4.371, 0.996, 21.638], [7.222, 6.246, 23.651], [4.412, 9.747, 23.596], [5.979, 3.566, 17.044], [10.473, 1.179, 16.274], [8.367, 0.996, 23.22], [3.139, 8.763, 15.957], [4.412, 6.244, 23.591], [8.371, 7.995, 23.222], [1.655, 7.995, 21.832], [3.117, 4.494, 23.222], [7.219, 2.748, 23.649], [6.902, 7.994, 21.834], [5.782, 2.747, 22.122], [7.221, 9.745, 23.648], [9.769, 1.141, 19.461], [3.616, 2.055, 15.059], [5.783, 9.745, 22.123], [9.848, 2.868, 15.242], [7.845, 0.549, 19.255], [0.532, 2.746, 22.119], [2.739, 9.295, 19.738], [8.369, 4.496, 23.221], [1.646, 0.995, 21.831], [2.334, 5.484, 17.643], [0.534, 6.247, 22.122], [5.859, 2.918, 19.902], [7.34, 2.579, 18.453], [4.377, 8.002, 21.641], [4.409, 2.746, 23.59], [9.47, 2.778, 12.914], [6.58, 5.85, 16.924], [8.26, 4.705, 18.18], [9.502, 9.975, 16.279], [2.775, 1.096, 14.516], [6.665, 8.734, 11.633], [4.906, 8.722, 17.587], [2.73, 6.554, 13.581], [6.878, 9.219, 12.919], [1.507, 0.959, 14.993], [2.576, 1.009, 19.451], [8.124, 8.59, 17.636], [0.195, 8.434, 14.009], [2.601, 4.735, 19.426], [5.632, 4.908, 17.02], [7.92, 5.487, 17.065], [9.366, 8.939, 17.158], [5.839, 9.817, 13.613], [3.871, 9.376, 16.896], [0.999, 4.627, 14.048]]}, "notes_on_the_results": {"known_limit": "Where our DFT code holds a lanthanide's 4f shell in the core, it uses pslibrary's PAW files with an added f projector. That projector was set by agreement with VASP, so a repeat in VASP isn't wholly independent. "}, "run_times": ["melt and quench of 2 cells with the learned potential PET-MAD, 64 runs (164 atoms): 2,184 to 7,458 s each on 4 vCPUs (AMD EPYC, Intel Xeon).", "r²SCAN relaxation in our DFT code, 128 runs (164 atoms): 127 to 865 s each on 16 vCPUs (AMD EPYC, Intel Xeon).", "HSE06 single point in our DFT code, 4 runs (164 atoms): 640 to 742 s each on 16 vCPUs (AMD EPYC, Intel Xeon)."]}